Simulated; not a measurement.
{"formula": "AlAs3O9", "space_group": "Cc", "property": "large polarons", "method": {"name": "r²SCAN, by Fröhlich's model and Feynman's solution of it, from the band masses, the Born charges and the vibrations at Γ", "program": "dft", "known_error": "In our tests on six simple semiconductors and halides, the electrons' coupling lay within 20% of the value that follows from measurements in five (listed by Devreese, arXiv:cond-mat/0004497) and was half of it in CuCl (whose measured phonon we took from memory), and holes, edges of d or f bands and compounds of Pb, Bi or Po weren't tested."}, "notes": ["Spin–orbit coupling is left out. Where an edge is made of the levels of As, other than s levels, it can change that carrier's mass severalfold, and the other values change with the mass.", "Masses are in electron masses, at the polar phonons' energy from each band edge, and α is the Fröhlich coupling. The model leaves out short-range forces, which can trap a carrier whatever its α.", "Here k is in the reciprocal vectors of the cell that is given.", "The remaining notes are on the crystal's structure and ground state.", "The gap in r²SCAN is typically 20 to 30% too narrow, by our tests."], "caution": "Some of these results are doubtful; see the notes after them.", "values": {"electron_frohlich_coupling": 1.92, "electron_polaron_binding_meV": 147, "electron_polaron_mass_m_e": 0.77, "hole_frohlich_coupling": null, "hole_polaron_binding_meV": null, "hole_polaron_mass_m_e": null, "mean_longitudinal_polar_phonon_meV": 75}, "structure": {"cell": {"a": 13.337, "b": 6.591, "c": 9.596, "beta": 126.55}, "sites": [["Al", "4a", 0, 0.233, 0], ["As", "4a", 0.1271, 0.1036, 0.8158], ["As", "4a", 0.2391, 0.468, 0.7317], ["As", "4a", 0.3711, 0.0826, 0.681], ["O", "4a", 0.0114, 0.106, 0.8326], ["O", "4a", 0.1123, 0.038, 0.1647], ["O", "4a", 0.145, 0.3515, 0.7758], ["O", "4a", 0.1455, 0.3772, 0.0721], ["O", "4a", 0.2688, 0.2813, 0.6321], ["O", "4a", 0.2768, 0.077, 0.0062], ["O", "4a", 0.3613, 0.4411, 0.4152], ["O", "4a", 0.4064, 0.0384, 0.3544], ["O", "4a", 0.4823, 0.1678, 0.6705]], "relaxed_in": "r²SCAN", "starting_structure": "a calculated one from the Alexandria database"}, "ground_state": {"method": "r²SCAN", "program": "dft", "energy_above_hull_meV_per_atom": 29, "magnetic_order": "none"}, "notes_on_the_results": {"notes": ["ε∞ is 2.97 and ε₀ is 6.83, and 1/ε∞ − 1/ε₀, as a mean over directions, is 0.190. The longitudinal polar modes that screen most lie between 45 and 127 meV.", "Electrons, at Γ: the conductivity mass is 0.53, and α uses ⟨√m⟩² = 0.53. Summed over the polar modes, α is 1.92, and with a mean phonon of 75 meV the length √(ħ/2mω) is 9.8 Å. The polaron is bound by 147 meV, and its mass is 0.77.", "Holes, at a point near k = (0.28, 0, −0.4): the conductivity mass is 5.3, and α uses ⟨√m⟩² = 8.4. Summed over the polar modes, α is 7.68, and with a mean phonon of 74 meV the length √(ħ/2mω) is 2.5 Å. The polaron is bound by 683 meV, and its mass is 2100. With the band's anisotropy, the coupling is taken to add to the polaron's mass as α = 12.95 would in a round band. By direction and band, the masses run from about 1.8 to 39 or more, so one mass stands for them only roughly. The polaron's binding and mass are unsure, since so strongly coupled a carrier may well trap itself and hop, which a large polaron's model doesn't describe. None of these numbers for the holes counts as a value, since in r²SCAN another valley at a point near k = (0, 0.58, 0), or a flat stretch of the band, lies within 0.05 eV of their edge, and the model leaves that out."]}, "run_times": {"this_property": ["r²SCAN DFPT Γ-point phonons, permittivity and Born charges with their ground state (26 atoms, 36 k-points, further k-points of its own for the field's response): 2.0 min on 16 vCPUs (Intel Xeon).", "r²SCAN single point with band energies, 2 runs (26 atoms, 36 k-points): 16 s (bands at 105 k-points) and 32 s (bands at 393 k-points) on 16 vCPUs (AMD EPYC).", "r²SCAN single point with band energies, 3 runs (26 atoms, 36 k-points): from 19 s (bands at 1 k-point) to 47 s (bands at 9 k-points) on 4 vCPUs (Intel Xeon), summing to 1.9 min.", "Together these used 52 vCPU-minutes."]}}